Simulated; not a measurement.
{"material": "P2₁3 CoSi(100) on Fm-3m Rh₂P(100)", "family": "joints between two conductors", "design": {"substrate": "Rh2P", "film": "CoSi", "fit": 1}, "method": "One abrupt interface between two stoichiometric slabs in vacuum, at 0 K, with the film strained to the substrate. Indices are on the axes of each space group's standard setting. Each crystal was relaxed beforehand in r²SCAN+rVV10 in VASP. The learned potential PET-MAD ranked its faces and endings, and with D3 chose the arrangement, and but for magnetic metals and some other magnets set the film's thinning and inner displacements and each slab's far face, which DFT holds as they are. r²SCAN+rVV10 in our DFT code (PAW, 480 eV, dipole correction) relaxed up to 6 Å on each side of the interface, and the same atoms of each slab alone, for up to three pairs of endings. The values are those of the pair with the highest work of separation less the cost of its two cuts, which is the potential's less what the bare slabs gain in DFT.", "check_against_measurements": {"summary": "The works were compared with published values for 30 pairs. The 6 pairs of solid elements, whose values rest on estimated surface energies, were 0.27 J/m² off (root mean square), but the 24 of a metal on a carbide, nitride or boride, mostly measured as liquid drops and then raised by 28% (the median by which the solid metals' calculated surface energies exceed their liquids' measured surface tensions), were 1.3 J/m² too high on average, and their differences hardly beat predicting none (1.15 against 1.26 J/m²). The work functions of 41 faces, nearly all of elements, were 0.31 eV off, and 0.11 eV too low on average. Works between other compounds, and the distance, are unchecked. About a fifth of the library was added after this comparison: most of its magnets, ordered alloys and semimetals, every crystal of over 24 atoms, and those with Pr, Nd or a noble gas.", "properties": {"work of separation": {"bar": "missed, with an error in a change of 1.18 J/m², against a bar of 0.45 and 1.44 for predicting no change", "least_change_taken_as_resolved": "1.45 J/m²"}, "contact potential": {"bar": "missed, with an error in a change of 0.41 eV, against a bar of 0.30 and 0.82 for predicting no change", "least_change_taken_as_resolved": "0.45 eV"}}}, "warnings": ["Nothing tests how far the two crystals would react in time, or whether this interface could be grown. Other faces, endings or oxygen contents can give very different values."], "substrate": {"formula": "Rh2P", "space_group": "Fm-3m", "lattice_lengths_A": [5.498, 5.498, 5.498], "face": "(100)", "cells_in_the_ending": 1, "outer_planes_before_relaxing": "Rh₂, P at 1.4 Å, Rh₂ at 2.7 Å", "on_the_relaxed_bare_face": "each element's outermost atom lies at a depth of 0.0 Å for Rh and 1.3 Å for P", "bare_work_function_eV": 4.63}, "film": {"formula": "CoSi", "space_group": "P2_13", "lattice_lengths_A": [4.376, 4.376, 4.376], "face": "(100)", "cells_in_the_ending": 1, "outer_planes_before_relaxing": "CoSi, CoSi at 0.9 Å, CoSi at 2.2 Å", "on_the_relaxed_bare_face": "each element's outermost atom lies at a depth of 0.0 Å for Si and 0.0 Å for Co", "note": "The lattice lengths are the unstrained crystal's, and the bare levels the strained film's.", "bare_work_function_eV": 4.6}, "fit": "4 cells of CoSi(100) on 5 of Rh₂P(100), with [001] along [01-3], in 75.6 Å² and 171 atoms; the film is strained by −0.7% and −0.7% in the plane and +0.7% along its normal", "values": {"work_of_separation_J_per_m2": 4.29, "shortest_distance_across_A": 2.25, "contact_potential_eV": -0.03}, "standard_errors": {}, "definitions": {"work_of_separation_J_per_m2": "The energy to part the interface into two relaxed slabs, with the film still strained.", "shortest_distance_across_A": "The shortest distance between an atom of the substrate and one of the film.", "contact_potential_eV": "The film's work function less the substrate's, on the bare faces that join."}, "search": ["the learned potential PET-MAD, with D3's dispersion, relaxed 32 placings of 2 pairs of endings, and has a work of separation of 4.63 J/m² for this one", "Rh₂P ends, before relaxing and in one cell of its face, in Rh₂, P at 1.4 Å, Rh₂ at 2.7 Å", "CoSi ends, before relaxing and in one cell of its face, in CoSi, CoSi at 0.9 Å, CoSi at 2.2 Å", "CoSi is chiral, and the search may have laid it in either hand"], "other_endings": [], "bonding": "shortest distance across 2.25 Å (Si–Rh, the film's atom first); contacts within 1.17 times their covalent radii and 0.7 Å of both atoms' shortest: Si–Rh 23.8 per nm² at 2.25–2.91 Å, Co–Rh 18.5 per nm² at 2.31–2.96 Å", "structure": {"cell_A": [[3.888, 7.775, 0.0], [-7.775, 3.888, 0.0], [0.0, 0.0, 40.32]], "symbols": "P Rh Rh P Rh Rh P Rh Rh P Rh Rh P Rh Rh P Rh Rh P Rh Rh P Rh Rh P Rh Rh P Rh Rh P Rh Rh P Rh Rh P Rh Rh P Rh Rh P Rh Rh P Rh Rh P Rh Rh P Rh Rh P Rh Rh P Rh Rh P Rh Rh P Rh Rh P Rh Rh P Rh Rh P Rh Rh Co Si Si Co Co Si Si Co Co Si Si Co Co Si Si Co Co Si Si Co Co Si Si Co Co Si Si Co Co Si Si Co Co Si Si Co Co Si Si Co Co Si Si Co Co Si Si Co Co Si Si Co Co Si Si Co Co Si Si Co Co Si Si Co Co Si Si Co Co Si Si Co Co Si Si Co Co Si Si Co Co Si Si Co Co Si Si Co Co Si Si Co Co Si Si Co", "substrate_atoms": 75, "positions_from_the_learned_potential_A": [[-1.94, 5.83, 7.29], [-3.89, 5.83, 8.5], [-1.94, 7.78, 8.5], [-3.89, 3.89, 9.88], [-1.94, 3.89, 11.25], [-3.89, 5.83, 11.25], [-1.94, 5.83, 12.61], [-3.89, 5.83, 13.98], [-1.94, 3.89, 13.98], [-3.88, 3.88, 15.35], [-1.95, 3.88, 16.79], [-0.0, 5.83, 16.68], [-1.96, 5.81, 18.11], [-3.89, 5.67, 19.33], [-1.96, 3.85, 19.63], [-1.94, 9.72, 7.29], [-3.89, 9.72, 8.5], [-5.83, 3.89, 8.5], [-3.89, 7.78, 9.88], [-1.94, 7.77, 11.25], [-3.89, 9.72, 11.25], [-1.94, 9.72, 12.61], [-3.89, 9.72, 13.98], [-1.94, 7.78, 13.98], [-3.86, 7.78, 15.35], [-1.94, 7.78, 16.77], [-3.89, 1.95, 16.72], [-1.96, 9.73, 18.13], [-3.85, 9.74, 19.69], [-2.1, 7.74, 19.59], [-5.83, 5.83, 7.29], [0.0, 1.94, 8.5], [-5.83, 7.78, 8.5], [-7.77, 3.89, 9.88], [-5.83, 3.89, 11.25], [-0.0, 1.94, 11.25], [-5.83, 5.83, 12.61], [0.0, 1.94, 13.98], [-5.83, 3.89, 13.98], [-0.01, 0.0, 15.36], [-5.84, 3.89, 16.68], [-3.88, 5.83, 16.67], [-5.83, 5.85, 18.05], [-0.01, 2.03, 19.62], [-5.8, 3.93, 19.33], [1.94, 5.83, 7.29], [0.0, 5.83, 8.5], [1.95, 7.78, 8.5], [0.0, 3.89, 9.88], [-5.83, 7.77, 11.25], [-0.0, 5.83, 11.25], [1.94, 5.83, 12.61], [-0.0, 5.83, 13.98], [1.94, 3.89, 13.98], [-0.02, 3.88, 15.35], [-5.82, 7.76, 16.67], [-3.88, 9.71, 16.78], [1.96, 5.77, 18.03], [-0.02, 6.0, 19.34], [1.86, 3.9, 19.37], [-1.94, 1.94, 7.29], [-3.89, 1.94, 8.5], [-1.94, 3.89, 8.5], [0.0, 7.78, 9.88], [1.94, 7.77, 11.25], [-0.0, 9.72, 11.25], [-1.94, 1.94, 12.61], [-3.89, 1.94, 13.98], [1.94, 7.78, 13.98], [-0.0, 7.78, 15.35], [1.95, 7.78, 16.67], [-0.01, 1.95, 16.76], [-1.95, 1.94, 18.16], [-0.03, 9.47, 19.44], [2.08, 7.68, 19.3], [-1.99, 8.24, 32.96], [0.32, 7.99, 33.03], [-1.06, 10.21, 32.38], [-0.65, 6.09, 32.14], [-0.46, 8.48, 30.86], [1.13, 6.71, 30.87], [-1.43, 6.47, 30.05], [2.03, 8.62, 29.97], [-2.02, 8.22, 28.71], [0.27, 8.04, 28.67], [-1.06, 10.23, 27.86], [-0.64, 6.12, 27.81], [-0.47, 8.47, 26.53], [1.13, 6.71, 26.48], [-1.42, 6.46, 25.66], [2.03, 8.63, 25.62], [-2.0, 8.2, 24.37], [0.29, 8.03, 24.26], [-1.05, 10.22, 23.5], [-0.61, 6.12, 23.43], [-0.51, 8.43, 22.17], [1.05, 6.72, 21.77], [-1.46, 6.35, 21.3], [1.94, 8.73, 21.4], [-3.93, 4.36, 32.96], [-1.62, 4.1, 33.03], [-3.01, 6.32, 32.38], [-2.6, 2.2, 32.14], [-2.41, 4.59, 30.86], [-0.82, 2.82, 30.87], [-3.38, 2.58, 30.05], [0.08, 4.74, 29.97], [-3.96, 4.33, 28.71], [-1.67, 4.16, 28.67], [-3.01, 6.34, 27.86], [-2.58, 2.24, 27.81], [-2.41, 4.59, 26.53], [-0.82, 2.82, 26.48], [-3.37, 2.58, 25.67], [0.09, 4.74, 25.62], [-3.96, 4.32, 24.38], [-1.66, 4.17, 24.29], [-3.01, 6.35, 23.48], [-2.58, 2.28, 23.48], [-2.47, 4.59, 22.21], [-0.84, 2.79, 21.94], [-3.42, 2.75, 21.37], [0.15, 4.66, 21.33], [1.9, 6.3, 32.96], [-3.56, 9.93, 33.03], [2.82, 8.26, 32.38], [-4.54, 8.04, 32.14], [-4.35, 10.42, 30.86], [-2.76, 8.65, 30.87], [-5.32, 8.41, 30.05], [-1.86, 10.57, 29.97], [1.87, 6.28, 28.71], [-3.62, 9.99, 28.67], [2.82, 8.29, 27.86], [-4.52, 8.07, 27.81], [-4.36, 10.42, 26.53], [-2.76, 8.65, 26.48], [-5.31, 8.4, 25.67], [-1.86, 10.58, 25.62], [1.87, 6.26, 24.38], [-3.6, 10.0, 24.29], [-1.07, 0.54, 23.46], [-4.51, 8.08, 23.49], [-4.44, 10.41, 22.24], [-2.8, 8.61, 21.95], [-5.31, 8.52, 21.41], [-1.81, 10.48, 21.42], [-0.04, 2.41, 32.96], [-5.51, 6.05, 33.03], [0.88, 4.38, 32.38], [-6.48, 4.15, 32.14], [-6.3, 6.53, 30.86], [-4.7, 4.76, 30.87], [-7.26, 4.53, 30.05], [-3.8, 6.68, 29.97], [-0.07, 2.39, 28.71], [-5.56, 6.1, 28.67], [0.88, 4.4, 27.86], [-6.47, 4.18, 27.81], [-6.3, 6.53, 26.53], [-4.7, 4.77, 26.48], [-7.25, 4.52, 25.65], [-3.8, 6.68, 25.62], [-0.06, 2.38, 24.36], [-5.55, 6.08, 24.25], [0.89, 4.39, 23.48], [-6.46, 4.18, 23.4], [-6.34, 6.51, 22.16], [-4.81, 4.77, 21.77], [-7.4, 4.25, 21.09], [-3.85, 6.75, 21.39]], "relaxed_positions_A": [[-1.94, 5.83, 7.29], [-3.89, 5.83, 8.5], [-1.94, 7.78, 8.5], [-3.89, 3.89, 9.88], [-1.94, 3.89, 11.25], [-3.89, 5.83, 11.25], [-1.94, 5.83, 12.61], [-3.89, 5.83, 13.98], [-1.94, 3.89, 13.98], [-3.88, 3.88, 15.35], [-1.95, 3.88, 16.8], [0.01, 5.82, 16.68], [-1.95, 5.81, 18.09], [-3.87, 5.67, 19.33], [-1.97, 3.82, 19.66], [-1.94, 9.72, 7.29], [-3.89, 9.72, 8.5], [-5.83, 3.89, 8.5], [-3.89, 7.78, 9.88], [-1.94, 7.77, 11.25], [-3.89, 9.72, 11.25], [-1.94, 9.72, 12.61], [-3.89, 9.72, 13.98], [-1.94, 7.78, 13.98], [-3.87, 7.79, 15.34], [-1.93, 7.78, 16.81], [-3.88, 1.95, 16.73], [-1.98, 9.75, 18.11], [-3.85, 9.75, 19.67], [-2.07, 7.76, 19.66], [-5.83, 5.83, 7.29], [0.0, 1.94, 8.5], [-5.83, 7.78, 8.5], [-7.77, 3.89, 9.88], [-5.83, 3.89, 11.25], [-0.0, 1.94, 11.25], [-5.83, 5.83, 12.61], [0.0, 1.94, 13.98], [-5.83, 3.89, 13.98], [-0.01, 0.0, 15.35], [-5.83, 3.9, 16.68], [-3.88, 5.84, 16.67], [-5.82, 5.85, 18.03], [-0.02, 2.0, 19.63], [-5.78, 3.94, 19.34], [1.94, 5.83, 7.29], [0.0, 5.83, 8.5], [1.95, 7.78, 8.5], [0.0, 3.89, 9.88], [-5.83, 7.77, 11.25], [-0.0, 5.83, 11.25], [1.94, 5.83, 12.61], [0.0, 5.83, 13.98], [1.94, 3.89, 13.98], [-0.02, 3.88, 15.35], [-5.82, 7.77, 16.68], [-3.87, 9.71, 16.77], [1.97, 5.78, 18.04], [-0.04, 5.96, 19.32], [1.82, 3.88, 19.39], [-1.94, 1.94, 7.29], [-3.89, 1.94, 8.5], [-1.94, 3.89, 8.5], [0.0, 7.78, 9.88], [1.94, 7.77, 11.25], [-0.0, 9.72, 11.25], [-1.94, 1.94, 12.61], [-3.89, 1.94, 13.98], [1.94, 7.78, 13.98], [-0.0, 7.78, 15.35], [1.95, 7.77, 16.68], [-0.02, 1.95, 16.78], [-1.95, 1.92, 18.16], [-0.06, 9.5, 19.44], [2.01, 7.67, 19.32], [-1.98, 8.25, 33.0], [0.33, 7.99, 33.07], [-1.06, 10.21, 32.41], [-0.65, 6.1, 32.18], [-0.46, 8.48, 30.9], [1.13, 6.71, 30.91], [-1.43, 6.47, 30.09], [2.03, 8.63, 30.01], [-2.01, 8.23, 28.75], [0.28, 8.05, 28.71], [-1.06, 10.24, 27.9], [-0.63, 6.13, 27.85], [-0.47, 8.48, 26.56], [1.13, 6.71, 26.52], [-1.42, 6.47, 25.7], [2.04, 8.64, 25.64], [-2.01, 8.21, 24.37], [0.29, 8.04, 24.29], [-1.06, 10.22, 23.52], [-0.62, 6.12, 23.44], [-0.51, 8.44, 22.17], [1.05, 6.7, 21.86], [-1.45, 6.34, 21.31], [1.93, 8.71, 21.4], [-3.93, 4.36, 33.0], [-1.62, 4.11, 33.07], [-3.0, 6.32, 32.41], [-2.59, 2.21, 32.18], [-2.41, 4.59, 30.9], [-0.81, 2.82, 30.91], [-3.37, 2.59, 30.09], [0.09, 4.74, 30.01], [-3.96, 4.34, 28.75], [-1.67, 4.16, 28.71], [-3.0, 6.35, 27.9], [-2.58, 2.24, 27.85], [-2.41, 4.59, 26.56], [-0.81, 2.83, 26.52], [-3.36, 2.58, 25.71], [0.09, 4.75, 25.64], [-3.96, 4.33, 24.39], [-1.66, 4.16, 24.32], [-3.01, 6.35, 23.5], [-2.59, 2.27, 23.48], [-2.48, 4.59, 22.24], [-0.85, 2.79, 21.94], [-3.42, 2.75, 21.38], [0.14, 4.67, 21.33], [1.9, 6.3, 33.0], [-3.56, 9.94, 33.07], [2.83, 8.27, 32.41], [-4.54, 8.04, 32.18], [-4.35, 10.42, 30.9], [-2.76, 8.65, 30.91], [-5.32, 8.42, 30.09], [-1.86, 10.57, 30.01], [1.87, 6.28, 28.75], [-3.61, 9.99, 28.71], [2.83, 8.29, 27.9], [-4.52, 8.07, 27.85], [-4.35, 10.42, 26.56], [-2.76, 8.66, 26.52], [-5.31, 8.41, 25.71], [-1.85, 10.58, 25.65], [1.87, 6.26, 24.39], [-3.61, 10.0, 24.32], [-1.06, 0.54, 23.48], [-4.52, 8.08, 23.49], [-4.45, 10.4, 22.25], [-2.81, 8.6, 21.98], [-5.31, 8.53, 21.41], [-1.82, 10.46, 21.4], [-0.04, 2.42, 33.0], [-5.51, 6.05, 33.07], [0.88, 4.38, 32.41], [-6.48, 4.15, 32.18], [-6.29, 6.54, 30.9], [-4.7, 4.77, 30.91], [-7.26, 4.53, 30.09], [-3.8, 6.68, 30.01], [-0.07, 2.4, 28.75], [-5.56, 6.1, 28.71], [0.88, 4.4, 27.9], [-6.46, 4.18, 27.85], [-6.3, 6.53, 26.56], [-4.7, 4.77, 26.52], [-7.25, 4.53, 25.69], [-3.79, 6.69, 25.65], [-0.06, 2.38, 24.36], [-5.55, 6.08, 24.27], [0.89, 4.38, 23.49], [-6.47, 4.18, 23.4], [-6.35, 6.51, 22.13], [-4.8, 4.75, 21.85], [-7.39, 4.23, 21.1], [-3.88, 6.74, 21.38]], "largest_force_eV_per_A": 0.035}, "run_times": ["structure search with the learned potential PET-MAD and D3 (171 atoms): 426 s on 16 vCPUs (AMD EPYC).", "r²SCAN+rVV10 relaxation of a slab in our DFT code, 3 runs (75 to 171 atoms): 79 to 472 s each on 16 vCPUs (AMD EPYC, Intel Xeon).", "r²SCAN+rVV10 single point of a slab in our DFT code, 3 runs (75 to 171 atoms): 59 to 565 s each on 16 vCPUs (AMD EPYC, Intel Xeon)."]}